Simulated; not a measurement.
{"material": "amorphous B₀.₈Hf₀.₂O₁.₆ on GaN", "family": "amorphous insulators on GaN and silicon carbide", "design": {"channel": "GaN", "host": "B", "guest": "Hf", "share": 0.2, "nitrogen": 0}, "what": "one periodic stack of amorphous B₀.₈Hf₀.₂O₁.₆ and GaN(0001), with two interfaces", "formula": "Ga120Hf10B40H18N120O89", "method": "Quenched from the melt with the learned potential PET-MAD, and partly relaxed in r²SCAN with the channel's inner planes held. The barriers use this stack's line-up, HSE06 edges for the channel, and dielectric-dependent PBE0 edges for the vibrating glass. The channel is two mirrored halves, whose backs are capped with hydrogen and face each other across a gap.", "check_against_measurements": {"summary": "Barriers for holes were compared with 18 photoemission values from three groups, mostly of simple oxides on GaN. A change of insulator within one group's values was 0.63 eV off, against 1.03 eV for predicting no change, but among the metal oxides alone it was hardly better than predicting no change. Barriers for electrons failed the same check (1.6 eV off, no better than no change), and oxynitrides, the interface's own dipole and the other properties are unchecked.", "properties": {"barrier for holes": {"bar": "missed, with an error in a change of 0.63 eV, where 0.5 was allowed and predicting no change gives 1.03", "least_change_taken_as_resolved": "0.65 eV"}}, "failed": {"barrier for electrons": "an error in a change of 1.63 eV, against a bar of 0.50 and 1.60 for predicting no change"}}, "known_limit": "Against 12 measured cases on GaN and SiC, ten of this method's conduction edges were within about 0.8 eV, as often high as low. MgO's was about 3 eV too low, and that of an oxide of Al and Ti 1.5 eV too high. So a change in the barrier for electrons between insulators was no better than predicting none.", "caveats": ["By our own rule, a cell is partly crystallised if its cations' strongest Bragg peak is over half a perfect crystal's. Glassy ones have 0.15 to 0.4 of it, and some lie between.", "The hybrid's gaps of these glasses can miss those of real films by about 2 eV either way. Silica's is 9.9 eV against a measured 8.9 (Afanas'ev and Stesmans, 2000), and MgO's barriers on GaN are 2.3 eV for holes and 0.1 for electrons, against a measured 1.2 and 2.8 (Supardan and colleagues, 2019)."], "quench_ps": 13.8, "partly_crystallised": false, "strongest_bragg_peak_of_the_cations": 0.148, "barriers_ev": {"electrons": 4.214, "holes": 1.668}, "r2scan_gap_at_one_k_point_ev": 1.451, "largest_force_left_ev_angstrom": 0.072, "structure_from_learned_potential": {"lattice_angstrom": [[9.567, 5.524, 0.0], [-9.567, 5.524, 0.0], [0.0, 0.0, 49.419]], "sites_fractional": [["Ga", 0.9969, 0.4929, 0.5681], ["Ga", 0.1728, 0.8331, 0.5669], ["Ga", 0.9975, 0.9924, 0.5692], ["Ga", 0.1696, 0.333, 0.5695], ["Ga", 0.3289, 0.6648, 0.5679], ["Ga", 0.3291, 0.1591, 0.5664], ["Ga", 0.5006, 0.4995, 0.5615], ["Ga", 0.6618, 0.8286, 0.5684], ["Ga", 0.506, 0.0034, 0.567], ["Ga", 0.6604, 0.3323, 0.5699], ["Ga", 0.8416, 0.6676, 0.5685], ["Ga", 0.8323, 0.1703, 0.5644], ["N", 0.1601, 0.6618, 0.5544], ["N", 0.3381, 0.998, 0.5535], ["N", 0.1623, 0.1625, 0.5559], ["N", 0.3347, 0.5017, 0.5545], ["N", 0.497, 0.831, 0.5551], ["N", 0.4938, 0.3294, 0.554], ["N", 0.6715, 0.6657, 0.5551], ["N", 0.8306, 0.9978, 0.5562], ["N", 0.6666, 0.172, 0.5534], ["N", 0.83, 0.4958, 0.5559], ["N", 0.006, 0.8336, 0.5542], ["N", 0.004, 0.3308, 0.554], ["Ga", 0.1651, 0.6661, 0.5152], ["Ga", 0.3339, 0.9993, 0.5146], ["Ga", 0.1655, 0.1662, 0.5159], ["Ga", 0.3318, 0.5002, 0.5147], ["Ga", 0.4993, 0.833, 0.5155], ["Ga", 0.4997, 0.3314, 0.5144], ["Ga", 0.6691, 0.668, 0.5148], ["Ga", 0.8335, 0.9995, 0.5157], ["Ga", 0.6661, 0.1678, 0.5146], ["Ga", 0.8328, 0.4991, 0.5161], ["Ga", 0.0014, 0.8337, 0.5152], ["Ga", 0.0013, 0.3337, 0.5149], ["N", 0.0, 0.5, 0.5022], ["N", 0.1667, 0.8333, 0.5022], ["N", 0.0, 0.0, 0.5022], ["N", 0.1667, 0.3333, 0.5022], ["N", 0.3333, 0.6667, 0.5022], ["N", 0.3333, 0.1667, 0.5022], ["N", 0.5, 0.5, 0.5022], ["N", 0.6667, 0.8333, 0.5022], ["N", 0.5, 0.0, 0.5022], ["N", 0.6667, 0.3333, 0.5022], ["N", 0.8333, 0.6667, 0.5022], ["N", 0.8333, 0.1667, 0.5022], ["Ga", 0.0, 0.5, 0.4626], ["Ga", 0.1667, 0.8333, 0.4626], ["Ga", 0.0, 0.0, 0.4626], ["Ga", 0.1667, 0.3333, 0.4626], ["Ga", 0.3333, 0.6667, 0.4626], ["Ga", 0.3333, 0.1667, 0.4626], ["Ga", 0.5, 0.5, 0.4626], ["Ga", 0.6667, 0.8333, 0.4626], ["Ga", 0.5, 0.0, 0.4626], ["Ga", 0.6667, 0.3333, 0.4626], ["Ga", 0.8333, 0.6667, 0.4626], ["Ga", 0.8333, 0.1667, 0.4626], ["N", 0.1667, 0.6667, 0.4497], ["N", 0.3333, 1.0, 0.4497], ["N", 0.1667, 0.1667, 0.4497], ["N", 0.3333, 0.5, 0.4497], ["N", 0.5, 0.8333, 0.4497], ["N", 0.5, 0.3333, 0.4497], ["N", 0.6667, 0.6667, 0.4497], ["N", 0.8333, 1.0, 0.4497], ["N", 0.6667, 0.1667, 0.4497], ["N", 0.8333, 0.5, 0.4497], ["N", 0.0, 0.8333, 0.4497], ["N", 1.0, 0.3333, 0.4497], ["Ga", 0.1667, 0.6667, 0.4101], ["Ga", 0.3333, 1.0, 0.4101], ["Ga", 0.1667, 0.1667, 0.4101], ["Ga", 0.3333, 0.5, 0.4101], ["Ga", 0.5, 0.8333, 0.4101], ["Ga", 0.5, 0.3333, 0.4101], ["Ga", 0.6667, 0.6667, 0.4101], ["Ga", 0.8333, 1.0, 0.4101], ["Ga", 0.6667, 0.1667, 0.4101], ["Ga", 0.8333, 0.5, 0.4101], ["Ga", 0.0, 0.8333, 0.4101], ["Ga", 1.0, 0.3333, 0.4101], ["N", 0.0, 0.5, 0.3971], ["N", 0.1667, 0.8333, 0.3971], ["N", 0.0, 0.0, 0.3971], ["N", 0.1667, 0.3333, 0.3971], ["N", 0.3333, 0.6667, 0.3971], ["N", 0.3333, 0.1667, 0.3971], ["N", 0.5, 0.5, 0.3971], ["N", 0.6667, 0.8333, 0.3971], ["N", 0.5, 0.0, 0.3971], ["N", 0.6667, 0.3333, 0.3971], ["N", 0.8333, 0.6667, 0.3971], ["N", 0.8333, 0.1667, 0.3971], ["Ga", 0.0, 0.5, 0.3575], ["Ga", 0.1667, 0.8333, 0.3575], ["Ga", 0.0, 0.0, 0.3575], ["Ga", 0.1667, 0.3333, 0.3575], ["Ga", 0.3333, 0.6667, 0.3575], ["Ga", 0.3333, 0.1667, 0.3575], ["Ga", 0.5, 0.5, 0.3575], ["Ga", 0.6667, 0.8333, 0.3575], ["Ga", 0.5, 0.0, 0.3575], ["Ga", 0.6667, 0.3333, 0.3575], ["Ga", 0.8333, 0.6667, 0.3575], ["Ga", 0.8333, 0.1667, 0.3575], ["N", 0.1667, 0.6667, 0.3446], ["N", 0.3333, 1.0, 0.3446], ["N", 0.1667, 0.1667, 0.3446], ["N", 0.3333, 0.5, 0.3446], ["N", 0.5, 0.8333, 0.3446], ["N", 0.5, 0.3333, 0.3446], ["N", 0.6667, 0.6667, 0.3446], ["N", 0.8333, 1.0, 0.3446], ["N", 0.6667, 0.1667, 0.3446], ["N", 0.8333, 0.5, 0.3446], ["N", 0.0, 0.8333, 0.3446], ["N", 1.0, 0.3333, 0.3446], ["H", 0.3333, 1.0, 0.3239], ["H", 0.1667, 0.1667, 0.3239], ["H", 0.3333, 0.5, 0.3239], ["H", 0.5, 0.8333, 0.3239], ["H", 0.6667, 0.6667, 0.3239], ["H", 0.6667, 0.1667, 0.3239], ["H", 0.8333, 0.5, 0.3239], ["H", 0.0, 0.8333, 0.3239], ["H", 1.0, 0.3333, 0.3239], ["Ga", 0.9997, 0.5027, 0.9999], ["Ga", 0.1661, 0.8352, 0.0001], ["Ga", 0.9964, 0.9998, 0.0004], ["Ga", 0.1687, 0.3328, 0.0008], ["Ga", 0.3313, 0.6605, 0.0002], ["Ga", 0.3374, 0.1686, 0.0006], ["Ga", 0.506, 0.4977, 0.0013], ["Ga", 0.6651, 0.8385, 0.0006], ["Ga", 0.4891, 0.9933, 0.9987], ["Ga", 0.6694, 0.3269, 0.0026], ["Ga", 0.8322, 0.6655, 0.0], ["Ga", 0.8332, 0.1644, 0.0003], ["N", 0.1676, 0.6685, 0.0127], ["N", 0.3301, 0.0002, 0.014], ["N", 0.1678, 0.1665, 0.0127], ["N", 0.3375, 0.4956, 0.0131], ["N", 0.4932, 0.8297, 0.0126], ["N", 0.5057, 0.334, 0.0142], ["N", 0.6656, 0.67, 0.013], ["N", 0.8322, 0.0011, 0.0143], ["N", 0.6618, 0.1557, 0.0131], ["N", 0.8318, 0.4991, 0.0134], ["N", 0.9981, 0.8326, 0.0123], ["N", 0.0017, 0.3352, 0.0125], ["Ga", 0.167, 0.6674, 0.0523], ["Ga", 0.3333, 0.0, 0.0527], ["Ga", 0.1671, 0.1665, 0.0524], ["Ga", 0.3341, 0.4995, 0.0527], ["Ga", 0.499, 0.8333, 0.0522], ["Ga", 0.5005, 0.3333, 0.0532], ["Ga", 0.6667, 0.6676, 0.0525], ["Ga", 0.8332, 0.0003, 0.053], ["Ga", 0.6656, 0.1639, 0.0526], ["Ga", 0.8334, 0.5004, 0.0528], ["Ga", 0.0001, 0.8334, 0.0522], ["Ga", 0.0001, 0.3337, 0.0524], ["N", 0.0, 0.5, 0.0655], ["N", 0.1667, 0.8333, 0.0655], ["N", 0.0, 0.0, 0.0655], ["N", 0.1667, 0.3333, 0.0655], ["N", 0.3333, 0.6667, 0.0655], ["N", 0.3333, 0.1667, 0.0655], ["N", 0.5, 0.5, 0.0655], ["N", 0.6667, 0.8333, 0.0655], ["N", 0.5, 0.0, 0.0655], ["N", 0.6667, 0.3333, 0.0655], ["N", 0.8333, 0.6667, 0.0655], ["N", 0.8333, 0.1667, 0.0655], ["Ga", 0.0, 0.5, 0.1051], ["Ga", 0.1667, 0.8333, 0.1051], ["Ga", 0.0, 0.0, 0.1051], ["Ga", 0.1667, 0.3333, 0.1051], ["Ga", 0.3333, 0.6667, 0.1051], ["Ga", 0.3333, 0.1667, 0.1051], ["Ga", 0.5, 0.5, 0.1051], ["Ga", 0.6667, 0.8333, 0.1051], ["Ga", 0.5, 0.0, 0.1051], ["Ga", 0.6667, 0.3333, 0.1051], ["Ga", 0.8333, 0.6667, 0.1051], ["Ga", 0.8333, 0.1667, 0.1051], ["N", 0.1667, 0.6667, 0.1181], ["N", 0.3333, 1.0, 0.1181], ["N", 0.1667, 0.1667, 0.1181], ["N", 0.3333, 0.5, 0.1181], ["N", 0.5, 0.8333, 0.1181], ["N", 0.5, 0.3333, 0.1181], ["N", 0.6667, 0.6667, 0.1181], ["N", 0.8333, 1.0, 0.1181], ["N", 0.6667, 0.1667, 0.1181], ["N", 0.8333, 0.5, 0.1181], ["N", 0.0, 0.8333, 0.1181], ["N", 1.0, 0.3333, 0.1181], ["Ga", 0.1667, 0.6667, 0.1577], ["Ga", 0.3333, 1.0, 0.1577], ["Ga", 0.1667, 0.1667, 0.1577], ["Ga", 0.3333, 0.5, 0.1577], ["Ga", 0.5, 0.8333, 0.1577], ["Ga", 0.5, 0.3333, 0.1577], ["Ga", 0.6667, 0.6667, 0.1577], ["Ga", 0.8333, 1.0, 0.1577], ["Ga", 0.6667, 0.1667, 0.1577], ["Ga", 0.8333, 0.5, 0.1577], ["Ga", 0.0, 0.8333, 0.1577], ["Ga", 1.0, 0.3333, 0.1577], ["N", 0.0, 0.5, 0.1706], ["N", 0.1667, 0.8333, 0.1706], ["N", 0.0, 0.0, 0.1706], ["N", 0.1667, 0.3333, 0.1706], ["N", 0.3333, 0.6667, 0.1706], ["N", 0.3333, 0.1667, 0.1706], ["N", 0.5, 0.5, 0.1706], ["N", 0.6667, 0.8333, 0.1706], ["N", 0.5, 0.0, 0.1706], ["N", 0.6667, 0.3333, 0.1706], ["N", 0.8333, 0.6667, 0.1706], ["N", 0.8333, 0.1667, 0.1706], ["Ga", 0.0, 0.5, 0.2102], ["Ga", 0.1667, 0.8333, 0.2102], ["Ga", 0.0, 0.0, 0.2102], ["Ga", 0.1667, 0.3333, 0.2102], ["Ga", 0.3333, 0.6667, 0.2102], ["Ga", 0.3333, 0.1667, 0.2102], ["Ga", 0.5, 0.5, 0.2102], ["Ga", 0.6667, 0.8333, 0.2102], ["Ga", 0.5, 0.0, 0.2102], ["Ga", 0.6667, 0.3333, 0.2102], ["Ga", 0.8333, 0.6667, 0.2102], ["Ga", 0.8333, 0.1667, 0.2102], ["N", 0.1667, 0.6667, 0.2232], ["N", 0.3333, 1.0, 0.2232], ["N", 0.1667, 0.1667, 0.2232], ["N", 0.3333, 0.5, 0.2232], ["N", 0.5, 0.8333, 0.2232], ["N", 0.5, 0.3333, 0.2232], ["N", 0.6667, 0.6667, 0.2232], ["N", 0.8333, 1.0, 0.2232], ["N", 0.6667, 0.1667, 0.2232], ["N", 0.8333, 0.5, 0.2232], ["N", 0.0, 0.8333, 0.2232], ["N", 1.0, 0.3333, 0.2232], ["H", 0.3333, 1.0, 0.2438], ["H", 0.1667, 0.1667, 0.2438], ["H", 0.3333, 0.5, 0.2438], ["H", 0.5, 0.8333, 0.2438], ["H", 0.6667, 0.6667, 0.2438], ["H", 0.6667, 0.1667, 0.2438], ["H", 0.8333, 0.5, 0.2438], ["H", 0.0, 0.8333, 0.2438], ["H", 1.0, 0.3333, 0.2438], ["O", 0.1434, 0.6956, 0.7933], ["O", 0.8548, 0.4493, 0.6761], ["B", 0.6776, 0.6347, 0.9544], ["O", 0.8071, 0.134, 0.8664], ["Hf", 0.8547, 0.8028, 0.8131], ["B", 0.0701, 0.5514, 0.7923], ["O", 0.6745, 0.3438, 0.7086], ["O", 0.3863, 0.3072, 0.6543], ["O", 0.1459, 0.0957, 0.9221], ["O", 0.751, 0.9347, 0.9206], ["B", 0.2115, 0.0516, 0.7055], ["B", 0.8154, 0.893, 0.9013], ["B", 0.2657, 0.2564, 0.6675], ["O", 0.3495, 0.026, 0.6418], ["O", 0.9772, 0.0351, 0.9654], ["B", 0.3883, 0.4214, 0.7979], ["O", 0.2984, 0.0048, 0.9255], ["B", 0.3144, 0.9613, 0.9521], ["Hf", 0.5709, 0.0927, 0.7831], ["B", 0.971, 0.109, 0.793], ["O", 0.215, 0.9938, 0.8424], ["B", 0.7568, 0.996, 0.8615], ["O", 0.3913, 0.2463, 0.9124], ["B", 0.9619, 0.8257, 0.7155], ["B", 0.8734, 0.2265, 0.8869], ["B", 0.7148, 0.348, 0.6822], ["O", 0.444, 0.3513, 0.812], ["B", 0.3834, 0.7256, 0.6574], ["O", 0.089, 0.9503, 0.7163], ["O", 0.2467, 0.3441, 0.795], ["O", 0.9551, 0.7411, 0.7874], ["O", 0.8085, 0.6845, 0.9636], ["Hf", 0.5378, 0.3278, 0.9406], ["B", 0.7466, 0.2311, 0.9515], ["O", 0.1665, 0.352, 0.9609], ["O", 0.0881, 0.5287, 0.6808], ["O", 0.4688, 0.5521, 0.788], ["O", 0.2221, 0.8169, 0.6851], ["B", 0.6777, 0.2635, 0.7289], ["O", 0.8053, 0.9173, 0.8745], ["O", 0.973, 0.8103, 0.8431], ["O", 0.3015, 0.6056, 0.9646], ["O", 0.6908, 0.1489, 0.7225], ["B", 0.0988, 0.8882, 0.8557], ["O", 0.6107, 0.3335, 0.6047], ["O", 0.9204, 0.0044, 0.8113], ["Hf", 0.0448, 0.6823, 0.67], ["B", 0.9877, 0.1206, 0.7421], ["B", 0.7666, 0.7079, 0.7496], ["O", 0.3212, 0.1137, 0.6025], ["O", 0.6311, 0.2663, 0.6627], ["O", 0.1301, 0.66, 0.635], ["O", 0.7435, 0.8051, 0.6453], ["O", 0.8436, 0.2034, 0.9627], ["B", 0.3793, 0.0019, 0.731], ["B", 0.6817, 0.0659, 0.6137], ["O", 0.6387, 0.7655, 0.8134], ["B", 0.0483, 0.5678, 0.94], ["O", 0.2054, 0.1386, 0.6853], ["B", 0.8748, 0.8736, 0.6566], ["O", 0.9177, 0.9809, 0.6736], ["O", 0.8023, 0.192, 0.6031], ["O", 0.8908, 0.8361, 0.9102], ["O", 0.3979, 0.1111, 0.8111], ["B", 0.3448, 0.8329, 0.6952], ["O", 0.1195, 0.4971, 0.9324], ["O", 0.1505, 0.4917, 0.7964], ["O", 0.3446, 0.5905, 0.6529], ["O", 0.7123, 0.2052, 0.9249], ["O", 0.9787, 0.9442, 0.6053], ["Hf", 0.4881, 0.2296, 0.6353], ["O", 0.0412, 0.6599, 0.9232], ["O", 0.9948, 0.0801, 0.7674], ["O", 0.4247, 0.0381, 0.7569], ["O", 0.1738, 0.3057, 0.6646], ["O", 0.4353, 0.9819, 0.9624], ["O", 0.9593, 0.2124, 0.9046], ["O", 0.8643, 0.8156, 0.7342], ["O", 0.3807, 0.2048, 0.9652], ["O", 0.9861, 0.5399, 0.9647], ["B", 0.7568, 0.102, 0.7396], ["O", 0.3901, 0.8957, 0.72], ["O", 0.6942, 0.4021, 0.9128], ["B", 0.2597, 0.0077, 0.8166], ["O", 0.2679, 0.6423, 0.6027], ["O", 0.7139, 0.9929, 0.6312], ["O", 0.4207, 0.7827, 0.6832], ["O", 0.1854, 0.9245, 0.7959], ["O", 0.8886, 0.6928, 0.6044], ["O", 0.8448, 0.3363, 0.8882], ["O", 0.2433, 0.8619, 0.6043], ["B", 0.1319, 0.3603, 0.7965], ["Hf", 0.7555, 0.4737, 0.7801], ["B", 0.9117, 0.3092, 0.617], ["O", 0.6335, 0.705, 0.9388], ["O", 0.6181, 0.2876, 0.8042], ["B", 0.6851, 0.848, 0.9423], ["O", 0.7309, 0.0879, 0.7663], ["O", 0.6948, 0.7405, 0.7688], ["O", 0.5576, 0.0343, 0.6034], ["B", 0.2012, 0.4913, 0.9525], ["O", 0.0041, 0.2436, 0.7997], ["O", 0.6662, 0.8958, 0.9658], ["B", 0.6072, 0.8728, 0.8185], ["O", 0.6301, 0.7866, 0.604], ["O", 0.9389, 0.7242, 0.698], ["O", 0.9287, 0.2929, 0.6938], ["O", 0.9307, 0.478, 0.7879], ["Hf", 0.1687, 0.4685, 0.6332], ["O", 0.7475, 0.5761, 0.7487], ["O", 0.9626, 0.821, 0.6459], ["B", 0.4837, 0.2556, 0.8101], ["B", 0.0925, 0.7847, 0.7919], ["B", 0.282, 0.1251, 0.9203], ["B", 0.6117, 0.6524, 0.7916], ["Hf", 0.0674, 0.8467, 0.9192], ["O", 0.9797, 0.4341, 0.6038], ["O", 0.5407, 0.9201, 0.8026], ["O", 0.1205, 0.8683, 0.8817], ["Hf", 0.027, 0.1758, 0.9385], ["O", 0.3361, 0.08, 0.7161], ["O", 0.6715, 0.2944, 0.7556], ["O", 0.697, 0.5932, 0.8038], ["O", 0.5683, 0.4984, 0.9627], ["O", 0.6778, 0.2916, 0.9651], ["B", 0.9424, 0.8177, 0.6168], ["O", 0.6533, 0.9361, 0.8432], ["O", 0.0972, 0.2005, 0.7262], ["Hf", 0.0111, 0.1719, 0.6894], ["O", 0.8591, 0.079, 0.7286], ["O", 0.1807, 0.8783, 0.9628], ["O", 0.9614, 0.3011, 0.6408], ["B", 0.9592, 0.4166, 0.6836], ["B", 0.2591, 0.7428, 0.6207], ["B", 0.6913, 0.8591, 0.6268], ["O", 0.1997, 0.3617, 0.6052], ["B", 0.2996, 0.9947, 0.6166], ["B", 0.7511, 0.3222, 0.9075], ["O", 0.3786, 0.8093, 0.6374]]}, "structure_after_r2scan": {"lattice_angstrom": [[9.567, 5.524, 0.0], [-9.567, 5.524, 0.0], [0.0, 0.0, 49.419]], "sites_fractional": [["Ga", 0.9982, 0.4947, 0.568], ["Ga", 0.1751, 0.8351, 0.5672], ["Ga", 0.9987, 0.9933, 0.5695], ["Ga", 0.1699, 0.3339, 0.57], ["Ga", 0.3296, 0.6656, 0.5684], ["Ga", 0.3309, 0.1608, 0.5666], ["Ga", 0.502, 0.5006, 0.5623], ["Ga", 0.6629, 0.8295, 0.5685], ["Ga", 0.5076, 0.0041, 0.5668], ["Ga", 0.6625, 0.3336, 0.5697], ["Ga", 0.8428, 0.6686, 0.5688], ["Ga", 0.8338, 0.1716, 0.5644], ["N", 0.1616, 0.6636, 0.5545], ["N", 0.3397, 0.9996, 0.5535], ["N", 0.1636, 0.1636, 0.5561], ["N", 0.3356, 0.5025, 0.5549], ["N", 0.4978, 0.8311, 0.555], ["N", 0.4951, 0.3308, 0.5541], ["N", 0.6727, 0.6668, 0.5552], ["N", 0.832, 0.9989, 0.5562], ["N", 0.6682, 0.173, 0.5533], ["N", 0.8315, 0.4975, 0.5557], ["N", 0.0078, 0.8348, 0.5543], ["N", 0.005, 0.3323, 0.554], ["Ga", 0.1653, 0.6664, 0.5153], ["Ga", 0.3341, 0.9995, 0.5147], ["Ga", 0.1655, 0.1663, 0.5162], ["Ga", 0.332, 0.5003, 0.5151], ["Ga", 0.4993, 0.8329, 0.5156], ["Ga", 0.4997, 0.3318, 0.5147], ["Ga", 0.6692, 0.668, 0.5151], ["Ga", 0.8337, 0.9996, 0.5158], ["Ga", 0.6662, 0.1679, 0.5146], ["Ga", 0.833, 0.4995, 0.5161], ["Ga", 0.0016, 0.8338, 0.5154], ["Ga", 0.0015, 0.3339, 0.515], ["N", 0.0, 0.5, 0.5022], ["N", 0.1667, 0.8333, 0.5022], ["N", 0.0, 0.0, 0.5022], ["N", 0.1667, 0.3333, 0.5022], ["N", 0.3333, 0.6667, 0.5022], ["N", 0.3333, 0.1667, 0.5022], ["N", 0.5, 0.5, 0.5022], ["N", 0.6667, 0.8333, 0.5022], ["N", 0.5, 0.0, 0.5022], ["N", 0.6667, 0.3333, 0.5022], ["N", 0.8333, 0.6667, 0.5022], ["N", 0.8333, 0.1667, 0.5022], ["Ga", 0.0, 0.5, 0.4626], ["Ga", 0.1667, 0.8333, 0.4626], ["Ga", 0.0, 0.0, 0.4626], ["Ga", 0.1667, 0.3333, 0.4626], ["Ga", 0.3333, 0.6667, 0.4626], ["Ga", 0.3333, 0.1667, 0.4626], ["Ga", 0.5, 0.5, 0.4626], ["Ga", 0.6667, 0.8333, 0.4626], ["Ga", 0.5, 0.0, 0.4626], ["Ga", 0.6667, 0.3333, 0.4626], ["Ga", 0.8333, 0.6667, 0.4626], ["Ga", 0.8333, 0.1667, 0.4626], ["N", 0.1667, 0.6667, 0.4497], ["N", 0.3333, 1.0, 0.4497], ["N", 0.1667, 0.1667, 0.4497], ["N", 0.3333, 0.5, 0.4497], ["N", 0.5, 0.8333, 0.4497], ["N", 0.5, 0.3333, 0.4497], ["N", 0.6667, 0.6667, 0.4497], ["N", 0.8333, 1.0, 0.4497], ["N", 0.6667, 0.1667, 0.4497], ["N", 0.8333, 0.5, 0.4497], ["N", 0.0, 0.8333, 0.4497], ["N", 1.0, 0.3333, 0.4497], ["Ga", 0.1667, 0.6667, 0.4101], ["Ga", 0.3333, 1.0, 0.4101], ["Ga", 0.1667, 0.1667, 0.4101], ["Ga", 0.3333, 0.5, 0.4101], ["Ga", 0.5, 0.8333, 0.4101], ["Ga", 0.5, 0.3333, 0.4101], ["Ga", 0.6667, 0.6667, 0.4101], ["Ga", 0.8333, 1.0, 0.4101], ["Ga", 0.6667, 0.1667, 0.4101], ["Ga", 0.8333, 0.5, 0.4101], ["Ga", 0.0, 0.8333, 0.4101], ["Ga", 1.0, 0.3333, 0.4101], ["N", 0.0, 0.5, 0.3971], ["N", 0.1667, 0.8333, 0.3971], ["N", 0.0, 0.0, 0.3971], ["N", 0.1667, 0.3333, 0.3971], ["N", 0.3333, 0.6667, 0.3971], ["N", 0.3333, 0.1667, 0.3971], ["N", 0.5, 0.5, 0.3971], ["N", 0.6667, 0.8333, 0.3971], ["N", 0.5, 0.0, 0.3971], ["N", 0.6667, 0.3333, 0.3971], ["N", 0.8333, 0.6667, 0.3971], ["N", 0.8333, 0.1667, 0.3971], ["Ga", 0.0, 0.5, 0.3575], ["Ga", 0.1667, 0.8333, 0.3575], ["Ga", 0.0, 0.0, 0.3575], ["Ga", 0.1667, 0.3333, 0.3575], ["Ga", 0.3333, 0.6667, 0.3575], ["Ga", 0.3333, 0.1667, 0.3575], ["Ga", 0.5, 0.5, 0.3575], ["Ga", 0.6667, 0.8333, 0.3575], ["Ga", 0.5, 0.0, 0.3575], ["Ga", 0.6667, 0.3333, 0.3575], ["Ga", 0.8333, 0.6667, 0.3575], ["Ga", 0.8333, 0.1667, 0.3575], ["N", 0.1667, 0.6667, 0.3446], ["N", 0.3333, 1.0, 0.3446], ["N", 0.1667, 0.1667, 0.3446], ["N", 0.3333, 0.5, 0.3446], ["N", 0.5, 0.8333, 0.3446], ["N", 0.5, 0.3333, 0.3446], ["N", 0.6667, 0.6667, 0.3446], ["N", 0.8333, 1.0, 0.3446], ["N", 0.6667, 0.1667, 0.3446], ["N", 0.8333, 0.5, 0.3446], ["N", 0.0, 0.8333, 0.3446], ["N", 1.0, 0.3333, 0.3446], ["H", 0.3333, 1.0, 0.3239], ["H", 0.1667, 0.1667, 0.3239], ["H", 0.3333, 0.5, 0.3239], ["H", 0.5, 0.8333, 0.3239], ["H", 0.6667, 0.6667, 0.3239], ["H", 0.6667, 0.1667, 0.3239], ["H", 0.8333, 0.5, 0.3239], ["H", 0.0, 0.8333, 0.3239], ["H", 1.0, 0.3333, 0.3239], ["Ga", 0.9992, 0.5045, 0.9999], ["Ga", 0.1665, 0.8366, 0.9996], ["Ga", 0.9973, 0.0009, 0.001], ["Ga", 0.1673, 0.3322, 0.9998], ["Ga", 0.3292, 0.6595, 0.9999], ["Ga", 0.3375, 0.1704, 0.0009], ["Ga", 0.5066, 0.5008, 0.0011], ["Ga", 0.6658, 0.8413, 0.0011], ["Ga", 0.4889, 0.9943, 0.9983], ["Ga", 0.6693, 0.3278, 0.0019], ["Ga", 0.8328, 0.667, 0.9999], ["Ga", 0.8328, 0.1655, 0.0003], ["N", 0.1676, 0.6699, 0.0127], ["N", 0.3305, 0.0016, 0.0139], ["N", 0.1688, 0.1687, 0.0129], ["N", 0.3364, 0.4952, 0.0128], ["N", 0.492, 0.8299, 0.0123], ["N", 0.5072, 0.337, 0.0139], ["N", 0.6663, 0.6722, 0.013], ["N", 0.8327, 0.0031, 0.0147], ["N", 0.6615, 0.1571, 0.0129], ["N", 0.831, 0.4999, 0.0133], ["N", 0.9989, 0.8332, 0.0125], ["N", 0.0017, 0.3366, 0.0123], ["Ga", 0.167, 0.6677, 0.0522], ["Ga", 0.3332, 0.0001, 0.0526], ["Ga", 0.1672, 0.1673, 0.0524], ["Ga", 0.3338, 0.4992, 0.0525], ["Ga", 0.4985, 0.8333, 0.052], ["Ga", 0.5009, 0.3339, 0.053], ["Ga", 0.6668, 0.6677, 0.0525], ["Ga", 0.8333, 0.0007, 0.0532], ["Ga", 0.6654, 0.1641, 0.0524], ["Ga", 0.8331, 0.5003, 0.0527], ["Ga", 0.0003, 0.8334, 0.0522], ["Ga", 0.0003, 0.3339, 0.0522], ["N", 0.0, 0.5, 0.0655], ["N", 0.1667, 0.8333, 0.0655], ["N", 0.0, 0.0, 0.0655], ["N", 0.1667, 0.3333, 0.0655], ["N", 0.3333, 0.6667, 0.0655], ["N", 0.3333, 0.1667, 0.0655], ["N", 0.5, 0.5, 0.0655], ["N", 0.6667, 0.8333, 0.0655], ["N", 0.5, 0.0, 0.0655], ["N", 0.6667, 0.3333, 0.0655], ["N", 0.8333, 0.6667, 0.0655], ["N", 0.8333, 0.1667, 0.0655], ["Ga", 0.0, 0.5, 0.1051], ["Ga", 0.1667, 0.8333, 0.1051], ["Ga", 0.0, 0.0, 0.1051], ["Ga", 0.1667, 0.3333, 0.1051], ["Ga", 0.3333, 0.6667, 0.1051], ["Ga", 0.3333, 0.1667, 0.1051], ["Ga", 0.5, 0.5, 0.1051], ["Ga", 0.6667, 0.8333, 0.1051], ["Ga", 0.5, 0.0, 0.1051], ["Ga", 0.6667, 0.3333, 0.1051], ["Ga", 0.8333, 0.6667, 0.1051], ["Ga", 0.8333, 0.1667, 0.1051], ["N", 0.1667, 0.6667, 0.1181], ["N", 0.3333, 1.0, 0.1181], ["N", 0.1667, 0.1667, 0.1181], ["N", 0.3333, 0.5, 0.1181], ["N", 0.5, 0.8333, 0.1181], ["N", 0.5, 0.3333, 0.1181], ["N", 0.6667, 0.6667, 0.1181], ["N", 0.8333, 1.0, 0.1181], ["N", 0.6667, 0.1667, 0.1181], ["N", 0.8333, 0.5, 0.1181], ["N", 0.0, 0.8333, 0.1181], ["N", 1.0, 0.3333, 0.1181], ["Ga", 0.1667, 0.6667, 0.1577], ["Ga", 0.3333, 1.0, 0.1577], ["Ga", 0.1667, 0.1667, 0.1577], ["Ga", 0.3333, 0.5, 0.1577], ["Ga", 0.5, 0.8333, 0.1577], ["Ga", 0.5, 0.3333, 0.1577], ["Ga", 0.6667, 0.6667, 0.1577], ["Ga", 0.8333, 1.0, 0.1577], ["Ga", 0.6667, 0.1667, 0.1577], ["Ga", 0.8333, 0.5, 0.1577], ["Ga", 0.0, 0.8333, 0.1577], ["Ga", 1.0, 0.3333, 0.1577], ["N", 0.0, 0.5, 0.1706], ["N", 0.1667, 0.8333, 0.1706], ["N", 0.0, 0.0, 0.1706], ["N", 0.1667, 0.3333, 0.1706], ["N", 0.3333, 0.6667, 0.1706], ["N", 0.3333, 0.1667, 0.1706], ["N", 0.5, 0.5, 0.1706], ["N", 0.6667, 0.8333, 0.1706], ["N", 0.5, 0.0, 0.1706], ["N", 0.6667, 0.3333, 0.1706], ["N", 0.8333, 0.6667, 0.1706], ["N", 0.8333, 0.1667, 0.1706], ["Ga", 0.0, 0.5, 0.2102], ["Ga", 0.1667, 0.8333, 0.2102], ["Ga", 0.0, 0.0, 0.2102], ["Ga", 0.1667, 0.3333, 0.2102], ["Ga", 0.3333, 0.6667, 0.2102], ["Ga", 0.3333, 0.1667, 0.2102], ["Ga", 0.5, 0.5, 0.2102], ["Ga", 0.6667, 0.8333, 0.2102], ["Ga", 0.5, 0.0, 0.2102], ["Ga", 0.6667, 0.3333, 0.2102], ["Ga", 0.8333, 0.6667, 0.2102], ["Ga", 0.8333, 0.1667, 0.2102], ["N", 0.1667, 0.6667, 0.2232], ["N", 0.3333, 1.0, 0.2232], ["N", 0.1667, 0.1667, 0.2232], ["N", 0.3333, 0.5, 0.2232], ["N", 0.5, 0.8333, 0.2232], ["N", 0.5, 0.3333, 0.2232], ["N", 0.6667, 0.6667, 0.2232], ["N", 0.8333, 1.0, 0.2232], ["N", 0.6667, 0.1667, 0.2232], ["N", 0.8333, 0.5, 0.2232], ["N", 0.0, 0.8333, 0.2232], ["N", 1.0, 0.3333, 0.2232], ["H", 0.3333, 1.0, 0.2438], ["H", 0.1667, 0.1667, 0.2438], ["H", 0.3333, 0.5, 0.2438], ["H", 0.5, 0.8333, 0.2438], ["H", 0.6667, 0.6667, 0.2438], ["H", 0.6667, 0.1667, 0.2438], ["H", 0.8333, 0.5, 0.2438], ["H", 0.0, 0.8333, 0.2438], ["H", 1.0, 0.3333, 0.2438], ["O", 0.1596, 0.712, 0.7998], ["O", 0.8655, 0.4546, 0.6772], ["B", 0.6804, 0.6457, 0.9538], ["O", 0.8046, 0.1406, 0.8668], ["Hf", 0.8661, 0.8162, 0.8133], ["B", 0.0897, 0.5676, 0.7988], ["O", 0.6891, 0.3486, 0.7106], ["O", 0.3895, 0.3152, 0.6528], ["O", 0.1362, 0.0921, 0.922], ["O", 0.7891, 0.9622, 0.9235], ["B", 0.2203, 0.0594, 0.705], ["B", 0.8267, 0.9033, 0.9012], ["B", 0.2694, 0.262, 0.6665], ["O", 0.3617, 0.0344, 0.6418], ["O", 0.9814, 0.0383, 0.9664], ["B", 0.4048, 0.4315, 0.8028], ["O", 0.3023, 0.018, 0.9258], ["B", 0.3174, 0.9697, 0.9519], ["Hf", 0.5918, 0.1069, 0.7828], ["B", 0.9905, 0.1346, 0.7949], ["O", 0.2401, 0.0037, 0.8428], ["B", 0.7515, 0.0022, 0.862], ["O", 0.38, 0.2579, 0.9134], ["B", 0.9708, 0.8337, 0.7159], ["B", 0.8773, 0.2377, 0.8862], ["B", 0.7249, 0.3573, 0.6839], ["O", 0.4654, 0.3607, 0.8148], ["B", 0.3886, 0.7278, 0.6574], ["O", 0.095, 0.9615, 0.7155], ["O", 0.2626, 0.3595, 0.8042], ["O", 0.9696, 0.7502, 0.7891], ["O", 0.8088, 0.6914, 0.9638], ["Hf", 0.5319, 0.3363, 0.9404], ["B", 0.7447, 0.2342, 0.951], ["O", 0.1543, 0.3461, 0.9602], ["O", 0.0971, 0.5248, 0.6767], ["O", 0.4816, 0.5569, 0.7905], ["O", 0.2242, 0.8109, 0.6865], ["B", 0.7029, 0.2757, 0.7311], ["O", 0.7937, 0.92, 0.8757], ["O", 0.9922, 0.8385, 0.8431], ["O", 0.2929, 0.5996, 0.9646], ["O", 0.7173, 0.1616, 0.725], ["B", 0.1186, 0.9044, 0.8557], ["O", 0.6176, 0.3357, 0.6047], ["O", 0.9236, 0.0134, 0.8089], ["Hf", 0.0476, 0.6829, 0.6702], ["B", 0.0262, 0.1542, 0.7437], ["B", 0.7816, 0.7148, 0.7513], ["O", 0.3283, 0.1207, 0.6027], ["O", 0.6364, 0.2835, 0.6642], ["O", 0.1311, 0.671, 0.6346], ["O", 0.7494, 0.8075, 0.6455], ["O", 0.8402, 0.2042, 0.9626], ["B", 0.3955, 0.0143, 0.7302], ["B", 0.6863, 0.066, 0.6135], ["O", 0.6489, 0.7742, 0.8145], ["B", 0.0435, 0.5717, 0.9402], ["O", 0.2146, 0.1437, 0.6841], ["B", 0.8806, 0.8757, 0.6571], ["O", 0.9233, 0.9818, 0.6742], ["O", 0.8057, 0.1929, 0.6027], ["O", 0.8954, 0.8368, 0.9078], ["O", 0.4172, 0.1213, 0.8104], ["B", 0.3516, 0.8345, 0.6956], ["O", 0.1098, 0.497, 0.9328], ["O", 0.1702, 0.5104, 0.8054], ["O", 0.352, 0.5938, 0.6521], ["O", 0.7183, 0.2092, 0.9242], ["O", 0.9831, 0.9458, 0.6055], ["Hf", 0.4964, 0.2387, 0.636], ["O", 0.0378, 0.6641, 0.9232], ["O", 0.0438, 0.1358, 0.7698], ["O", 0.4511, 0.0583, 0.7554], ["O", 0.1749, 0.3079, 0.6641], ["O", 0.4383, 0.9882, 0.9621], ["O", 0.9696, 0.2297, 0.903], ["O", 0.8761, 0.8225, 0.7355], ["O", 0.382, 0.2103, 0.9656], ["O", 0.9831, 0.5474, 0.9652], ["B", 0.7869, 0.1191, 0.7423], ["O", 0.4047, 0.9068, 0.7193], ["O", 0.6843, 0.3974, 0.9124], ["B", 0.28, 0.0194, 0.8166], ["O", 0.2681, 0.6456, 0.603], ["O", 0.7185, 0.995, 0.6315], ["O", 0.4261, 0.7832, 0.6832], ["O", 0.1986, 0.9395, 0.7961], ["O", 0.8892, 0.6939, 0.6046], ["O", 0.8452, 0.3457, 0.8878], ["O", 0.252, 0.8701, 0.6042], ["B", 0.1494, 0.3782, 0.8046], ["Hf", 0.7795, 0.4879, 0.7829], ["B", 0.9117, 0.3133, 0.6168], ["O", 0.6475, 0.7236, 0.9374], ["O", 0.6393, 0.2985, 0.8056], ["B", 0.704, 0.865, 0.9431], ["O", 0.7609, 0.1053, 0.7689], ["O", 0.7085, 0.746, 0.7704], ["O", 0.562, 0.0298, 0.6028], ["B", 0.1908, 0.4862, 0.9523], ["O", 0.02, 0.2611, 0.806], ["O", 0.674, 0.9047, 0.9664], ["B", 0.6142, 0.8803, 0.8181], ["O", 0.6375, 0.79, 0.6041], ["O", 0.9464, 0.732, 0.6983], ["O", 0.9395, 0.2942, 0.6933], ["O", 0.954, 0.4918, 0.7915], ["Hf", 0.1698, 0.4733, 0.6343], ["O", 0.7678, 0.5852, 0.7511], ["O", 0.9677, 0.8233, 0.6461], ["B", 0.5048, 0.2658, 0.8116], ["B", 0.107, 0.7977, 0.7948], ["B", 0.2752, 0.1322, 0.9207], ["B", 0.6243, 0.6585, 0.7933], ["Hf", 0.0733, 0.8536, 0.9185], ["O", 0.9773, 0.4386, 0.6036], ["O", 0.553, 0.928, 0.8009], ["O", 0.1361, 0.879, 0.8818], ["Hf", 0.0061, 0.1651, 0.9377], ["O", 0.3437, 0.0859, 0.7158], ["O", 0.7016, 0.3103, 0.7577], ["O", 0.7123, 0.6031, 0.8057], ["O", 0.5668, 0.5111, 0.9617], ["O", 0.6753, 0.295, 0.9641], ["B", 0.9456, 0.8191, 0.6171], ["O", 0.6518, 0.9447, 0.843], ["O", 0.1289, 0.223, 0.7258], ["Hf", 0.0222, 0.1725, 0.6908], ["O", 0.8923, 0.1006, 0.7312], ["O", 0.184, 0.883, 0.9624], ["O", 0.9576, 0.3054, 0.6409], ["B", 0.9684, 0.4148, 0.682], ["B", 0.2621, 0.7485, 0.621], ["B", 0.6973, 0.8618, 0.627], ["O", 0.1932, 0.3614, 0.6056], ["B", 0.3097, 0.0028, 0.6167], ["B", 0.7493, 0.3249, 0.9069], ["O", 0.3804, 0.8123, 0.6379]]}, "definitions": "The barrier for holes is the channel's valence edge less the insulator's, and that for electrons is the insulator's conduction edge less the channel's. By our own rule, the glass's valence edge passes over one filled level for every 20 anions, which in oxides usually puts it 0.2 to 0.7 eV under the highest, and with nitrogen can put it further. Its conduction edge passes over up to as many empty levels that are spread over fewer than ten atoms.", "run_times": ["r²SCAN and HSE06 on the channel's crystal (4 atoms): 11 s on 16 vCPUs (Intel Xeon).", "melt, quench and vibrations of the glass with PET-MAD, 6 runs (117 atoms): 2,475 to 3,810 s each on 4 vCPUs (AMD EPYC).", "r²SCAN relaxation of the glass in the DFT code, 6 runs (117 atoms): 193 to 796 s each on 16 vCPUs (AMD EPYC).", "levels of the glass in the DFT code, once with HSE06 and twice with dielectric-dependent PBE0, 6 runs (117 atoms): 282 to 565 s each on 16 vCPUs (AMD EPYC, Intel Xeon).", "melt and quench of the insulator on the channel with PET-MAD, 10 runs (307 atoms): 824 to 2,450 s each on 16 vCPUs (AMD EPYC, Intel Xeon).", "r²SCAN relaxation of the stack in the DFT code, 10 runs (397 atoms): 597 to 1,536 s each on 16 vCPUs (Intel Xeon)."]}